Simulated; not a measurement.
{"formula": "BiPaCl2F6", "space_group": "Pmmn", "property": "electric field gradients and quadrupole couplings", "method": {"name": "r²SCAN+rVV10", "program": "dft", "known_error": "In our tests on 74 crystals, 83 quadrupole couplings of various elements lay typically 10% from the measured ones, and within 25% four times in five, though small ones can be far off."}, "notes": ["The gradients are for atoms at rest. Vzz is the tensor's principal value of largest size. A coupling is the size of eQVzz/h, for the isotope's tabulated quadrupole moment Q (Stone, IAEA, INDC(NDS)-0833, 2021, and for Bi arXiv:2503.19488). A site's number counts its element's sites in the structure's order. The gradients are calculated with harder PAW data than usual, which can change the gradients at elements other than Bi by about a tenth.", "Spin–orbit coupling is left out, which can move the gradients at and beside Bi and Pa. In our tests it moved some heavy elements' by next to nothing, and Bi's in Bi₂Se₃ by over half.", "The remaining notes are on the crystal's structure and ground state.", "Few compounds of Pa have been made, so a missing competing phase is likelier than usual.", "Where empty 5f levels set the gap, that in r²SCAN+rVV10 can be far narrower than a hybrid functional's, and we haven't tested it against measurement."], "structure": {"origin_choice": 2, "cell": {"a": 7.065, "b": 8.997, "c": 5.939}, "sites": [["Bi", "2a", 0.25, 0.25, 0.0924], ["Pa", "2b", 0.25, 0.75, 0.315], ["Cl", "4e", 0.25, 0.0509, 0.8005], ["F", "4e", 0.25, 0.5188, 0.3065], ["F", "4f", 0.5613, 0.25, 0.9737], ["F", "4f", 0.5347, 0.25, 0.4462]], "relaxed_in": "r²SCAN+rVV10", "starting_structure": "a calculated one from the Alexandria database"}, "values": {"sites": {"Bi": {"Vzz_1e21_V_per_m2": 72.0, "asymmetry": 0.55, "Vzz_axis": "along a", "isotope": "209Bi", "quadrupole_coupling_size_MHz": 735, "highest_NQR_line_MHz": 119}, "Pa": {"Vzz_1e21_V_per_m2": 18.2, "asymmetry": 0.26}, "Cl": {"Vzz_1e21_V_per_m2": 16.8, "asymmetry": 0.14, "isotope": "35Cl", "quadrupole_coupling_size_MHz": 33.1, "highest_NQR_line_MHz": 16.6}, "F1": {"Vzz_1e21_V_per_m2": 4.81, "asymmetry": 0.27}, "F2": {"Vzz_1e21_V_per_m2": 8.27, "asymmetry": 0.07}, "F3": {"Vzz_1e21_V_per_m2": 4.28, "asymmetry": 0.08}}}, "ground_state": {"method": "r²SCAN+rVV10", "program": "dft", "energy_above_hull_meV_per_atom": 61, "magnetic_order": "none"}, "notes_on_the_results": {"notes": ["By Löwdin's projections, Bi's p orbital along the axis of Vzz holds 0.38 electrons, and the two across it 0.59 each on average. These counts move charge from anions to cations, so they compare only between sites with like neighbours, and to about 0.03 electron. In our tests such counts followed large changes of a gradient, but not always those of about 10%."]}, "run_times": {"this_property": ["r²SCAN+rVV10 single point with electric field gradients (20 atoms, 120 k-points, 800 eV cutoff): 19 s on 16 vCPUs (AMD EPYC).", "r²SCAN+rVV10 single point (20 atoms, 120 k-points): 26 s on 16 vCPUs (Intel Xeon).", "Together these used 12 vCPU-minutes."]}}